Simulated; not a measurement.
{"material": "amorphous Ta₀.₈Ba₀.₂O₂.₂ on SiGe₃", "family": "amorphous insulators on silicon, germanium and other cubic channels", "design": {"channel": "SiGe3", "host": "Ta", "guest": "Ba", "share": 0.2, "nitrogen": 0}, "what": "one periodic stack of amorphous Ta₀.₈Ba₀.₂O₂.₂ and SiGe₃(001), with two interfaces", "formula": "Ba7Ta28Ge64O93Si24", "method": "A stack is periodic, with two abrupt interfaces on SiGe₃(001), and has no native oxide, interlayer, hydrogen or fixed charge. The insulator has just enough extra anions to take the electrons of the faces' cut bonds. The channel is an unstrained, ordered cell of eight atoms, and not a random alloy. The insulator was melted and quenched between the faces by the learned potential PET-MAD, with every mass set to 25 u, under restraints that keep the channel whole, its back bonds free of anions, the anions apart and the film unpolarised. Then r²SCAN relaxed it for up to about eight steps at one k-point, with the channel's inner planes held, and lined up the two sides by the potentials at their atoms. The insulator's edges are medians over 6 cells of the glass alone, which PET-MAD quenched and r²SCAN relaxed. They are from PBE0 with 1/ε∞ of exact exchange, in one snapshot of PET-MAD's zero-point and 300 K vibrations. The channel's edges are HSE06's at r²SCAN's lattice, with the valence edge raised as spin–orbit coupling raises r²SCAN's. The code is our DFT code, but for the channel's lattice and spin–orbit shift and the glass's ε∞, which are VASP's.", "check_against_measurements": {"summary": "This method failed its check, against internal photoemission from one group on 12 channels and photoemission from seven groups on silicon. Between channels, a change in the insulator's conduction edge over the channel's valence edge was 0.68 eV off (root mean square), where 0.5 was allowed and predicting no change gives 0.70. A change of insulator was 0.69 eV off for electrons, against 0.64, and 0.87 for holes, against 0.92. Without silica, both were about twice as far off as predicting no change. Against internal photoemission, the conduction edges of insulators other than silica lay 0.5 eV too low on silicon, on average, and 0.5 eV too high on germanium. Barriers for holes were 0.7 eV too high on average, and Al₂O₃'s and HfO₂'s on silicon 0.9 to 2.3 eV too high. Nine of the alloy channels weren't compared, SiGe among them. The channel's gap, which the barrier for electrons subtracts, is unchecked, as are the density, the permittivity and the bonds.", "properties": {}}, "caveats": ["The potential feels no long-range field, and it sets where the ions near the interface end up, and so the interface's dipole. Melting eight pairs again in r²SCAN moved their mean barriers by up to 0.7 eV, and the standard errors leave that out.", "A stack has a gap if r²SCAN gives it over 0.3 eV at its one k-point. The others are averaged in, and the mean is unsound if they are the majority.", "By our own rule, a cell is partly crystallised if its cations' strongest Bragg peak is over half a perfect crystal's. Glassy ones have 0.15 to 0.4 of it, and some lie between.", "The hybrid's gaps of these glasses can miss those of real films by about 2 eV either way. Silica's is 9.9 eV against a measured 8.9 (Afanas'ev and Stesmans, 2000)."], "this_stack": {"electron_barrier_ev": 1.261, "hole_barrier_ev": 3.624, "r2scan_gap_at_one_k_point_ev": 1.057}, "mean_of_all_stacks": {"electron_barrier_ev": 1.442, "hole_barrier_ev": 3.443, "percent_with_a_gap": 100.0}, "partly_crystallised": false, "strongest_bragg_peak_of_the_cations": 0.233, "mean_atom_of_the_channel_faces": {"bonds_to_insulator_anions": 2.062, "bonds_to_insulator_cations": 0.0, "bonds_along_the_face": 0.0, "share_with_under_four_bonds": 0.0}, "largest_force_left_ev_angstrom": 0.465, "quench_ps": 13.8, "structure_from_learned_potential": {"lattice_angstrom": [[11.229, 0.0, 0.0], [0.0, 11.229, 0.0], [0.0, 0.0, 33.663]], "sites_fractional": [["Ge", 0.0128, 0.0072, 0.4218], ["Ge", 0.2227, 0.2186, 0.4138], ["Ge", 0.0224, 0.5128, 0.4161], ["Ge", 0.3012, 0.8082, 0.4141], ["Ge", 0.5136, 0.0111, 0.4061], ["Ge", 0.7178, 0.2225, 0.4256], ["Ge", 0.5014, 0.5371, 0.421], ["Ge", 0.727, 0.7314, 0.4118], ["Ge", 0.3705, 0.127, 0.3703], ["Ge", 0.3751, 0.6386, 0.3732], ["Ge", 0.8667, 0.122, 0.38], ["Ge", 0.8803, 0.6246, 0.3742], ["Si", 0.1302, 0.3761, 0.3746], ["Si", 0.1326, 0.8865, 0.3764], ["Si", 0.6204, 0.3786, 0.3828], ["Si", 0.6324, 0.8759, 0.3693], ["Si", 0.2482, 0.9998, 0.332], ["Si", 0.252, 0.5018, 0.3347], ["Si", 0.7558, 0.0022, 0.3333], ["Si", 0.7483, 0.495, 0.3368], ["Ge", 0.9968, 0.25, 0.3363], ["Ge", 0.0058, 0.7567, 0.3352], ["Ge", 0.5032, 0.2606, 0.3353], ["Ge", 0.5036, 0.7536, 0.3311], ["Ge", 0.1264, 0.1236, 0.2919], ["Ge", 0.3736, 0.3764, 0.2919], ["Ge", 0.1264, 0.6236, 0.2919], ["Ge", 0.3736, 0.8764, 0.2919], ["Ge", 0.6264, 0.1236, 0.2919], ["Ge", 0.8736, 0.3764, 0.2919], ["Ge", 0.6264, 0.6236, 0.2919], ["Ge", 0.8736, 0.8764, 0.2919], ["Ge", 0.0014, 0.9986, 0.2493], ["Ge", 0.2486, 0.2514, 0.2493], ["Ge", 0.0014, 0.4986, 0.2493], ["Ge", 0.2486, 0.7514, 0.2493], ["Ge", 0.5014, 0.9986, 0.2493], ["Ge", 0.7486, 0.2514, 0.2493], ["Ge", 0.5014, 0.4986, 0.2493], ["Ge", 0.7486, 0.7514, 0.2493], ["Ge", 0.3736, 0.1236, 0.2076], ["Ge", 0.3736, 0.6236, 0.2076], ["Ge", 0.8736, 0.1236, 0.2076], ["Ge", 0.8736, 0.6236, 0.2076], ["Si", 0.1264, 0.3764, 0.2076], ["Si", 0.1264, 0.8764, 0.2076], ["Si", 0.6264, 0.3764, 0.2076], ["Si", 0.6264, 0.8764, 0.2076], ["Si", 0.2486, 0.9986, 0.1668], ["Si", 0.2486, 0.4986, 0.1668], ["Si", 0.7486, 0.9986, 0.1668], ["Si", 0.7486, 0.4986, 0.1668], ["Ge", 0.0014, 0.2514, 0.1668], ["Ge", 0.0014, 0.7514, 0.1668], ["Ge", 0.5014, 0.2514, 0.1668], ["Ge", 0.5014, 0.7514, 0.1668], ["Ge", 0.1264, 0.1236, 0.1251], ["Ge", 0.3736, 0.3764, 0.1251], ["Ge", 0.1264, 0.6236, 0.1251], ["Ge", 0.3736, 0.8764, 0.1251], ["Ge", 0.6264, 0.1236, 0.1251], ["Ge", 0.8736, 0.3764, 0.1251], ["Ge", 0.6264, 0.6236, 0.1251], ["Ge", 0.8736, 0.8764, 0.1251], ["Ge", 0.0036, 0.001, 0.085], ["Ge", 0.2503, 0.2486, 0.0818], ["Ge", 0.005, 0.5004, 0.0802], ["Ge", 0.2546, 0.7474, 0.0819], ["Ge", 0.5038, 0.9996, 0.0801], ["Ge", 0.7444, 0.2537, 0.0832], ["Ge", 0.4985, 0.5077, 0.0798], ["Ge", 0.7455, 0.7484, 0.0808], ["Ge", 0.3713, 0.1225, 0.0379], ["Ge", 0.3532, 0.6094, 0.0349], ["Ge", 0.8672, 0.1162, 0.0466], ["Ge", 0.8676, 0.6173, 0.0382], ["Si", 0.1351, 0.3742, 0.0389], ["Si", 0.133, 0.8854, 0.0449], ["Si", 0.6365, 0.3877, 0.0399], ["Si", 0.6305, 0.8767, 0.0374], ["Si", 0.2618, 0.9794, 0.9978], ["Si", 0.2557, 0.3926, 0.981], ["Si", 0.787, 0.9749, 0.0016], ["Si", 0.7791, 0.4709, 0.992], ["Ge", 0.9772, 0.2585, 0.0085], ["Ge", 0.9884, 0.7742, 0.0092], ["Ge", 0.4969, 0.2709, 0.0026], ["Ge", 0.4725, 0.7718, 0.9993], ["O", 0.2487, 0.9839, 0.6788], ["O", 0.8637, 0.6183, 0.4971], ["O", 0.9301, 0.3777, 0.5257], ["O", 0.2617, 0.8811, 0.5861], ["Ta", 0.2584, 0.6037, 0.4869], ["O", 0.8815, 0.4627, 0.7251], ["O", 0.5155, 0.3582, 0.6095], ["O", 0.0597, 0.7719, 0.5166], ["Ba", 0.7242, 0.7541, 0.8098], ["O", 0.4022, 0.5335, 0.4637], ["O", 0.0178, 0.1756, 0.9665], ["O", 0.45, 0.3156, 0.5323], ["O", 0.302, 0.1527, 0.7407], ["O", 0.8513, 0.6883, 0.6788], ["Ta", 0.3484, 0.7463, 0.7663], ["O", 0.2513, 0.6187, 0.8886], ["O", 0.2433, 0.3894, 0.7332], ["Ta", 0.1111, 0.8378, 0.5678], ["Ta", 0.5113, 0.8422, 0.8963], ["Ta", 0.2479, 0.9931, 0.731], ["Ta", 0.3967, 0.2897, 0.7341], ["O", 0.0808, 0.7043, 0.9723], ["Ta", 0.1378, 0.1556, 0.9272], ["O", 0.3065, 0.2611, 0.4563], ["Ta", 0.6841, 0.6604, 0.663], ["O", 0.2062, 0.1975, 0.5379], ["O", 0.8713, 0.1706, 0.6034], ["O", 0.2324, 0.2715, 0.9567], ["O", 0.9768, 0.5288, 0.9188], ["O", 0.738, 0.511, 0.9471], ["O", 0.9471, 0.1869, 0.8174], ["O", 0.7256, 0.2549, 0.6699], ["O", 0.267, 0.16, 0.8847], ["Ta", 0.9013, 0.7923, 0.4958], ["O", 0.7931, 0.2176, 0.9048], ["Ta", 0.5793, 0.4123, 0.5532], ["O", 0.3414, 0.8585, 0.885], ["O", 0.0841, 0.5309, 0.6848], ["O", 0.0812, 0.7565, 0.8948], ["Ta", 0.8375, 0.0824, 0.7912], ["O", 0.2233, 0.506, 0.9532], ["O", 0.2821, 0.6649, 0.5356], ["Ba", 0.9559, 0.1462, 0.5205], ["O", 0.5629, 0.1588, 0.8754], ["O", 0.2709, 0.696, 0.8134], ["Ta", 0.9132, 0.5273, 0.6781], ["O", 0.6663, 0.0564, 0.7716], ["O", 0.8285, 0.8657, 0.5357], ["O", 0.9069, 0.4322, 0.4394], ["O", 0.8937, 0.9275, 0.7848], ["O", 0.669, 0.4426, 0.5066], ["O", 0.536, 0.9326, 0.8407], ["O", 0.5294, 0.5588, 0.5617], ["O", 0.781, 0.2635, 0.4708], ["Ta", 0.9378, 0.2233, 0.8737], ["O", 0.7438, 0.0626, 0.9666], ["Ta", 0.5326, 0.5597, 0.7486], ["O", 0.973, 0.9481, 0.4683], ["O", 0.3017, 0.4911, 0.6401], ["O", 0.7249, 0.3642, 0.5799], ["Ba", 0.4789, 0.5251, 0.9203], ["Ta", 0.2189, 0.7685, 0.8629], ["O", 0.6103, 0.9651, 0.9157], ["O", 0.0449, 0.9889, 0.5708], ["O", 0.5607, 0.2285, 0.9545], ["O", 0.9849, 0.699, 0.7804], ["Ba", 0.85, 0.9214, 0.6184], ["O", 0.6052, 0.108, 0.4358], ["O", 0.117, 0.576, 0.4517], ["O", 0.4122, 0.9121, 0.431], ["Ta", 0.6957, 0.1444, 0.7123], ["O", 0.8422, 0.1654, 0.7416], ["Ta", 0.2, 0.408, 0.6787], ["O", 0.7951, 0.8086, 0.45], ["Ta", 0.8192, 0.5042, 0.8917], ["Ba", 0.0363, 0.4521, 0.7838], ["O", 0.3881, 0.9059, 0.7534], ["Ta", 0.81, 0.3061, 0.6235], ["Ta", 0.5822, 0.0819, 0.8242], ["O", 0.1105, 0.129, 0.4373], ["O", 0.7085, 0.0113, 0.685], ["O", 0.8845, 0.8773, 0.9862], ["O", 0.7463, 0.5084, 0.6502], ["O", 0.0168, 0.083, 0.892], ["O", 0.1337, 0.277, 0.6599], ["O", 0.5228, 0.4401, 0.7062], ["O", 0.19, 0.8055, 0.7455], ["O", 0.4603, 0.4013, 0.777], ["O", 0.0659, 0.2988, 0.8969], ["Ta", 0.4599, 0.4455, 0.6508], ["O", 0.5214, 0.6012, 0.6473], ["O", 0.6222, 0.6323, 0.4348], ["Ta", 0.3303, 0.2494, 0.8435], ["O", 0.5018, 0.6968, 0.7856], ["O", 0.8244, 0.6402, 0.8658], ["O", 0.3689, 0.307, 0.6775], ["O", 0.5023, 0.7507, 0.946], ["O", 0.6501, 0.5179, 0.79], ["O", 0.8765, 0.366, 0.9865], ["Ta", 0.1126, 0.6149, 0.9275], ["Ta", 0.5843, 0.3964, 0.824], ["O", 0.8902, 0.3936, 0.8564], ["O", 0.2155, 0.4426, 0.5109], ["O", 0.9388, 0.4024, 0.6377], ["O", 0.6314, 0.661, 0.7188], ["O", 0.4364, 0.3785, 0.8567], ["O", 0.7531, 0.0571, 0.8401], ["O", 0.4031, 0.3941, 0.9852], ["O", 0.2705, 0.7548, 0.4612], ["O", 0.6693, 0.7783, 0.6266], ["O", 0.2066, 0.022, 0.9559], ["Ba", 0.2125, 0.1038, 0.6125], ["O", 0.3656, 0.885, 0.988], ["Ta", 0.6569, 0.1316, 0.9229], ["Ta", 0.0506, 0.8466, 0.7789], ["Ta", 0.8349, 0.4488, 0.4912], ["O", 0.5364, 0.1995, 0.7244], ["O", 0.5727, 0.7149, 0.872], ["O", 0.0892, 0.0012, 0.7491], ["O", 0.4294, 0.1579, 0.8087], ["Ba", 0.4405, 0.7469, 0.5875], ["O", 0.211, 0.3121, 0.8163], ["Ta", 0.2959, 0.3021, 0.5103], ["O", 0.1268, 0.8729, 0.8271], ["O", 0.025, 0.7694, 0.6066], ["O", 0.6594, 0.261, 0.8107], ["O", 0.3732, 0.6206, 0.7304], ["O", 0.6575, 0.4537, 0.8712]]}, "structure_after_r2scan": {"lattice_angstrom": [[11.229, 0.0, 0.0], [0.0, 11.229, 0.0], [0.0, 0.0, 33.663]], "sites_fractional": [["Ge", 0.0139, 0.0014, 0.4203], ["Ge", 0.2137, 0.2197, 0.4126], ["Ge", 0.0117, 0.5031, 0.4147], ["Ge", 0.2996, 0.8101, 0.4121], ["Ge", 0.5084, 0.0106, 0.4056], ["Ge", 0.7029, 0.2255, 0.4236], ["Ge", 0.4872, 0.5403, 0.4233], ["Ge", 0.7186, 0.7283, 0.4145], ["Ge", 0.3655, 0.1276, 0.3706], ["Ge", 0.3711, 0.6385, 0.3731], ["Ge", 0.8615, 0.1208, 0.382], ["Ge", 0.8715, 0.6228, 0.3757], ["Si", 0.1239, 0.3748, 0.373], ["Si", 0.1317, 0.8859, 0.3749], ["Si", 0.6089, 0.3818, 0.3831], ["Si", 0.6311, 0.8749, 0.3709], ["Si", 0.2473, 0.9998, 0.3311], ["Si", 0.2499, 0.5003, 0.3339], ["Si", 0.7544, 0.0004, 0.3336], ["Si", 0.7443, 0.4935, 0.3366], ["Ge", 0.9929, 0.2455, 0.3356], ["Ge", 0.0022, 0.7526, 0.3353], ["Ge", 0.5005, 0.2596, 0.3348], ["Ge", 0.5036, 0.7528, 0.3314], ["Ge", 0.1264, 0.1236, 0.2919], ["Ge", 0.3736, 0.3764, 0.2919], ["Ge", 0.1264, 0.6236, 0.2919], ["Ge", 0.3736, 0.8764, 0.2919], ["Ge", 0.6264, 0.1236, 0.2919], ["Ge", 0.8736, 0.3764, 0.2919], ["Ge", 0.6264, 0.6236, 0.2919], ["Ge", 0.8736, 0.8764, 0.2919], ["Ge", 0.0014, 0.9986, 0.2493], ["Ge", 0.2486, 0.2514, 0.2493], ["Ge", 0.0014, 0.4986, 0.2493], ["Ge", 0.2486, 0.7514, 0.2493], ["Ge", 0.5014, 0.9986, 0.2493], ["Ge", 0.7486, 0.2514, 0.2493], ["Ge", 0.5014, 0.4986, 0.2493], ["Ge", 0.7486, 0.7514, 0.2493], ["Ge", 0.3736, 0.1236, 0.2076], ["Ge", 0.3736, 0.6236, 0.2076], ["Ge", 0.8736, 0.1236, 0.2076], ["Ge", 0.8736, 0.6236, 0.2076], ["Si", 0.1264, 0.3764, 0.2076], ["Si", 0.1264, 0.8764, 0.2076], ["Si", 0.6264, 0.3764, 0.2076], ["Si", 0.6264, 0.8764, 0.2076], ["Si", 0.2486, 0.9986, 0.1668], ["Si", 0.2486, 0.4986, 0.1668], ["Si", 0.7486, 0.9986, 0.1668], ["Si", 0.7486, 0.4986, 0.1668], ["Ge", 0.0014, 0.2514, 0.1668], ["Ge", 0.0014, 0.7514, 0.1668], ["Ge", 0.5014, 0.2514, 0.1668], ["Ge", 0.5014, 0.7514, 0.1668], ["Ge", 0.1264, 0.1236, 0.1251], ["Ge", 0.3736, 0.3764, 0.1251], ["Ge", 0.1264, 0.6236, 0.1251], ["Ge", 0.3736, 0.8764, 0.1251], ["Ge", 0.6264, 0.1236, 0.1251], ["Ge", 0.8736, 0.3764, 0.1251], ["Ge", 0.6264, 0.6236, 0.1251], ["Ge", 0.8736, 0.8764, 0.1251], ["Ge", 0.0026, 0.0012, 0.0854], ["Ge", 0.2478, 0.25, 0.082], ["Ge", 0.0016, 0.501, 0.0801], ["Ge", 0.2529, 0.7495, 0.0819], ["Ge", 0.5011, 0.0, 0.0806], ["Ge", 0.742, 0.2552, 0.0836], ["Ge", 0.4949, 0.5102, 0.0799], ["Ge", 0.7434, 0.7482, 0.081], ["Ge", 0.3648, 0.1202, 0.038], ["Ge", 0.3459, 0.6081, 0.0343], ["Ge", 0.8632, 0.115, 0.0475], ["Ge", 0.862, 0.6153, 0.0372], ["Si", 0.1287, 0.3724, 0.0388], ["Si", 0.1287, 0.8839, 0.0441], ["Si", 0.6286, 0.3865, 0.0397], ["Si", 0.624, 0.8746, 0.0376], ["Si", 0.2554, 0.9792, 0.9971], ["Si", 0.2419, 0.3903, 0.9799], ["Si", 0.7805, 0.9734, 0.0037], ["Si", 0.7712, 0.4657, 0.9919], ["Ge", 0.9718, 0.2548, 0.0087], ["Ge", 0.9826, 0.7725, 0.0093], ["Ge", 0.4859, 0.2706, 0.0037], ["Ge", 0.464, 0.7717, 0.0002], ["O", 0.2105, 0.9889, 0.6772], ["O", 0.8735, 0.5988, 0.493], ["O", 0.9256, 0.3543, 0.5254], ["O", 0.3035, 0.8723, 0.5847], ["Ta", 0.2336, 0.6176, 0.4873], ["O", 0.8791, 0.4478, 0.7188], ["O", 0.5278, 0.3265, 0.6118], ["O", 0.0828, 0.7297, 0.5103], ["Ba", 0.7108, 0.7491, 0.8094], ["O", 0.3816, 0.5383, 0.4651], ["O", 0.0028, 0.1732, 0.9651], ["O", 0.453, 0.3096, 0.5281], ["O", 0.2965, 0.1587, 0.7346], ["O", 0.8563, 0.6717, 0.6718], ["Ta", 0.3408, 0.754, 0.7619], ["O", 0.2465, 0.6154, 0.8873], ["O", 0.2294, 0.3858, 0.7215], ["Ta", 0.1659, 0.8036, 0.5614], ["Ta", 0.5058, 0.8384, 0.8977], ["Ta", 0.2295, 0.0016, 0.7291], ["Ta", 0.3889, 0.2988, 0.7237], ["O", 0.0644, 0.7024, 0.9693], ["Ta", 0.1197, 0.1526, 0.9255], ["O", 0.2901, 0.2783, 0.4548], ["Ta", 0.6841, 0.6619, 0.6583], ["O", 0.2097, 0.2073, 0.535], ["O", 0.8914, 0.1185, 0.599], ["O", 0.2128, 0.2727, 0.9542], ["O", 0.9661, 0.5228, 0.9155], ["O", 0.7295, 0.4996, 0.9462], ["O", 0.9494, 0.1872, 0.8115], ["O", 0.7209, 0.1971, 0.6629], ["O", 0.2527, 0.16, 0.8835], ["Ta", 0.9176, 0.7677, 0.4928], ["O", 0.7844, 0.2152, 0.9065], ["Ta", 0.5772, 0.3851, 0.5566], ["O", 0.3386, 0.8585, 0.8851], ["O", 0.0698, 0.5125, 0.6682], ["O", 0.0761, 0.7505, 0.8915], ["Ta", 0.8435, 0.0763, 0.7866], ["O", 0.2117, 0.5057, 0.9524], ["O", 0.2874, 0.6821, 0.5363], ["Ba", 0.9847, 0.1217, 0.5186], ["O", 0.564, 0.1562, 0.8761], ["O", 0.2761, 0.7036, 0.8115], ["Ta", 0.8997, 0.5031, 0.6699], ["O", 0.6666, 0.0516, 0.7729], ["O", 0.8538, 0.8302, 0.5363], ["O", 0.9129, 0.4097, 0.4407], ["O", 0.8847, 0.914, 0.7859], ["O", 0.6737, 0.4557, 0.5179], ["O", 0.5543, 0.93, 0.8429], ["O", 0.5052, 0.5197, 0.5773], ["O", 0.7496, 0.2771, 0.4705], ["Ta", 0.9177, 0.2083, 0.8694], ["O", 0.7392, 0.0627, 0.9687], ["Ta", 0.5213, 0.5642, 0.742], ["O", 0.987, 0.9253, 0.4659], ["O", 0.3022, 0.4883, 0.6286], ["O", 0.7175, 0.2947, 0.5744], ["Ba", 0.4656, 0.5208, 0.9192], ["Ta", 0.2189, 0.7652, 0.8617], ["O", 0.5984, 0.9647, 0.9191], ["O", 0.0876, 0.9528, 0.5597], ["O", 0.551, 0.2273, 0.9559], ["O", 0.9879, 0.6895, 0.7834], ["Ba", 0.8989, 0.8746, 0.6113], ["O", 0.595, 0.11, 0.436], ["O", 0.1143, 0.5704, 0.4477], ["O", 0.4114, 0.9098, 0.4313], ["Ta", 0.675, 0.1152, 0.7115], ["O", 0.8337, 0.1437, 0.7352], ["Ta", 0.1976, 0.4005, 0.6652], ["O", 0.7932, 0.797, 0.4536], ["Ta", 0.806, 0.4922, 0.8899], ["Ba", 0.0255, 0.4191, 0.7794], ["O", 0.3733, 0.9141, 0.7479], ["Ta", 0.8075, 0.2444, 0.6176], ["Ta", 0.5833, 0.0833, 0.8254], ["O", 0.1073, 0.1251, 0.4378], ["O", 0.6613, 0.9709, 0.6929], ["O", 0.8786, 0.8777, 0.9876], ["O", 0.7306, 0.5072, 0.6432], ["O", 0.0004, 0.0736, 0.8903], ["O", 0.1361, 0.2698, 0.6444], ["O", 0.5038, 0.4506, 0.6976], ["O", 0.177, 0.8096, 0.7437], ["O", 0.447, 0.4041, 0.7688], ["O", 0.0444, 0.288, 0.8931], ["Ta", 0.4635, 0.4582, 0.638], ["O", 0.5186, 0.6204, 0.6449], ["O", 0.6082, 0.6353, 0.438], ["Ta", 0.3191, 0.2355, 0.8402], ["O", 0.4969, 0.7083, 0.778], ["O", 0.8083, 0.6293, 0.865], ["O", 0.3672, 0.3106, 0.6674], ["O", 0.4962, 0.7459, 0.9467], ["O", 0.6303, 0.5224, 0.7865], ["O", 0.8717, 0.3642, 0.9878], ["Ta", 0.0999, 0.6117, 0.9254], ["Ta", 0.5651, 0.4007, 0.8203], ["O", 0.8709, 0.3815, 0.8537], ["O", 0.2109, 0.458, 0.5156], ["O", 0.9093, 0.3635, 0.6344], ["O", 0.6353, 0.6547, 0.7152], ["O", 0.4178, 0.3729, 0.8509], ["O", 0.7651, 0.0835, 0.8383], ["O", 0.3894, 0.3876, 0.9837], ["O", 0.2682, 0.7587, 0.4597], ["O", 0.6867, 0.7762, 0.6198], ["O", 0.1964, 0.0242, 0.9558], ["Ba", 0.2335, 0.0846, 0.6059], ["O", 0.3601, 0.8866, 0.986], ["Ta", 0.6499, 0.1297, 0.926], ["Ta", 0.0445, 0.8396, 0.7802], ["Ta", 0.8315, 0.4279, 0.4913], ["O", 0.5285, 0.1999, 0.721], ["O", 0.5595, 0.7092, 0.872], ["O", 0.0772, 0.0075, 0.7536], ["O", 0.4216, 0.132, 0.8109], ["Ba", 0.4879, 0.7494, 0.5742], ["O", 0.2028, 0.2902, 0.8097], ["Ta", 0.2925, 0.3187, 0.5083], ["O", 0.1232, 0.8718, 0.8273], ["O", 0.0802, 0.7391, 0.6006], ["O", 0.6363, 0.2643, 0.8072], ["O", 0.3619, 0.6267, 0.7262], ["O", 0.6402, 0.4494, 0.8684]]}, "definitions": "The barrier for holes is the channel's valence edge less the insulator's, and that for electrons is the insulator's conduction edge less the channel's. By our own rule, the glass's valence edge passes over one filled level for every 20 anions, which in oxides usually puts it 0.2 to 0.7 eV under the highest, and with nitrogen can put it further. Its conduction edge passes over up to as many empty levels that are spread over fewer than ten atoms.", "run_times": ["r²SCAN and HSE06 on the channel's crystal in our DFT code (8 atoms): 227 s on 16 vCPUs (AMD EPYC).", "melt, quench and vibrations of the glass with PET-MAD, 6 runs (96 atoms): 2,279 to 2,693 s each on 4 vCPUs (AMD EPYC).", "r²SCAN relaxation of the glass in our DFT code, 6 runs (96 atoms): 522 to 779 s each on 16 vCPUs (AMD EPYC, Intel Xeon).", "levels of the glass in our DFT code, once with HSE06 and twice with dielectric-dependent PBE0, 6 runs (96 atoms): 203 to 395 s each on 16 vCPUs (AMD EPYC).", "melt and quench of the insulator on the channel with PET-MAD, 10 runs (216 atoms): 884 to 1,114 s each on 16 vCPUs (AMD EPYC, Intel Xeon).", "r²SCAN relaxation of the stack in our DFT code, 10 runs (216 atoms): 244 to 670 s each on 16 vCPUs (AMD EPYC, Intel Xeon)."]}